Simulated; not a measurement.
{"formula": "Y3Mg4Pt4", "space_group": "Immm", "property": "Bader charges", "method": {"name": "r²SCAN, with Bader's analysis of the density", "program": "our DFT code", "known_error": "In our tests on over 100 crystals, our DFT code's and VASP's mean charges of an element differed by 0.01 e in the median, and by about 0.3 e at most, in perchlorates, where our DFT code's match a calculation with all the electrons."}, "notes": ["Sites are numbered by element in the order of the structure's list, and are given only where an element's atoms differ by 0.05 e or more.", "A Bader charge is not an oxidation state: in a salt it's usually smaller, and in an alloy it also counts how the atoms share the space.", "Our own script averages the atoms' charges, and gives any maximum of the density on a bond between two like atoms of a non-metal or metalloid to those atoms.", "Electrons between the atoms, as in an electride, count as an atom's unless the density has a maximum there.", "The values leave out spin–orbit coupling."], "values": {"mean_charges_e": {"Y": 1.74, "Mg": 1.49, "Pt": -2.79}, "charges_of_unlike_sites_e": {"Y1": 1.78, "Y2": 1.71, "Pt1": -2.45, "Pt2": -3.14}, "mean_basin_volumes_Å3": {"Y": 16.0, "Mg": 6.7, "Pt": 38.4}}, "structure": {"cell": {"a": 3.878, "b": 7.956, "c": 14.805}, "sites": [["Y", "2a", 0, 0, 0], ["Y", "4j", 0.5, 0, 0.3871], ["Mg", "8l", 0, 0.3082, 0.327], ["Pt", "4h", 0, 0.201, 0.5], ["Pt", "4i", 0, 0, 0.2377]], "relaxed_in": "r²SCAN", "starting_structure": "a calculated one from the Alexandria database"}, "ground_state": {"method": "r²SCAN", "program": "our DFT code", "energy_above_hull_meV_per_atom": 39, "magnetic_order": "none"}, "repeats": [{"of": "Bader's analysis", "report": ["The program critic2 divided VASP's r²SCAN density of our DFT code's structure among the atoms by Bader's method.", "Bader charges, in e, as each element's mean: Y +1.73, Mg +1.43 and Pt −2.73.", "Where an element's atoms differ, their charges by site are: Y1 +1.77, Y2 +1.71, Pt1 −2.41 and Pt2 −3.05."]}], "run_times": {"this_property": ["Our DFT code, r²SCAN single point with Bader charges (11 atoms, 400 k-points): 39 s on 4 vCPUs (AMD EPYC)."]}}